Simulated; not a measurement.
{"formula": "Ti3GeC2", "space_group": "P6_3/mmc", "property": "a first look at the mean thermal expansion and, from orthorhombic up, each axis's", "method": {"name": "quasi-harmonic phonons in a learned potential, starting from the crystal as relaxed in r²SCAN", "program": "the learned potential PET-MAD", "settings": {"potential": "PET-MAD"}, "run_in": "PET-MAD", "by_quantity": ["bulk modulus: PET-MAD, Reuss's bound at 300 K, on a structure that the potential relaxed and DFT didn't", "Grüneisen parameter: PET-MAD, quasi-harmonic to first order, on a structure that the potential relaxed and DFT didn't, at 300 K", "heat capacity: PET-MAD, quasi-harmonic to first order, at constant pressure, on a structure that the potential relaxed and DFT didn't, at 300 K", "linear thermal expansion: PET-MAD, quasi-harmonic to first order, on a structure that the potential relaxed and DFT didn't, at 300 K; a mean over directions"], "in_general": "The potential, not DFT, relaxes the crystal, whose phonons are calculated with it pulled and pushed. Grüneisen's relation gives the expansion, at the volume of 0 K. A potential's phonons can change erratically with strain. Which axis expands most is often wrong. The potential gives the forces and stresses. Our own scripts relax the crystal and take its compliance and force constants by finite differences, phonopy interpolates those, and the scripts sum over the modes.", "caveats": ["This first-order formula was chosen here over the full quasi-harmonic one because it matched measured expansions better, and this crystal may have been among those compared."]}, "notes": ["Thermal expansion, quasi-harmonic to first order, in the learned potential PET-MAD, which learned r²SCAN. The potential itself relaxed the crystal, to 12.35 Å³ per atom, and every value here is for that structure, which DFT didn't relax. The phonons are on a dense mesh, with the crystal pulled and pushed a little. The axes are those of its cell in P6_3/mmc, with a = 3.09 and c = 17.95 Å. The values along them are very unsure: the length of our pulls alone can part two equivalent directions by 10 × 10⁻⁶/K, as it did when hcp Zr was treated as orthorhombic. It leaves out electrons, spins, defects, melting and other changes of phase, and any anharmonicity beyond the modes' shift with strain."], "structure": {"cell": {"a": 3.09, "c": 17.803}, "sites": [["Ti", "2a", 0, 0, 0], ["Ti", "4f", "1/3", "2/3", 0.1328], ["Ge", "2b", 0, 0, 0.25], ["C", "4f", "1/3", "2/3", 0.572]], "relaxed_in": "r²SCAN", "starting_structure": "a calculated one from the Materials Project"}, "values": {"mean_linear_thermal_expansion_at_300_K_by_a_learned_potential_in_10⁻⁶/K": 5.1, "mean_linear_thermal_expansion_from_300_to_1000_K_by_a_learned_potential_in_10⁻⁶/K": null, "mean_Grüneisen_parameter_at_300_K_by_a_learned_potential": 1.0, "thermal_pressure_coefficient_at_300_K_by_a_learned_potential_in_MPa/K": 2.61, "Reuss_bulk_modulus_at_300_K_by_a_learned_potential_in_GPa": "169.9 (and 171.8 at 0 K without vibrations)", "heat_capacity_at_constant_pressure_at_300_K_by_a_learned_potential_in_J/(K·mol_of_atoms)": 19.5, "thermal_expansion_along_a_at_300_K_by_a_learned_potential_in_10⁻⁶/K": 17.2, "thermal_expansion_along_b_at_300_K_by_a_learned_potential_in_10⁻⁶/K": 17.2, "thermal_expansion_along_c_at_300_K_by_a_learned_potential_in_10⁻⁶/K": -19.1}, "notes_on_the_results": {"notes": ["At 300 K the mean linear coefficient is 5.1 × 10⁻⁶/K: 17.2 across c and −19.1 along c. The mean coefficient is 2.2 at 100 K, 4.2 at 200 K, 5.5 at 400 K, 5.8 at 500 K and 6.0 at 700 K. By 1000 K its length along an axis has changed by over 1.7%, beyond which this first-order theory isn't trusted. At face value, and if the crystal stays solid, it gives an average of 5.9 from 300 to 1000 K, which isn't counted as a result. The modes and the stiffness are kept as at 0 K, so a real crystal's coefficient usually rises further when hot.", "At 300 K the coefficient is the mean Grüneisen parameter, 1.00, times the heat capacity, 2.60 J/(K cm³), over three times the bulk modulus, 171.0 GPa by Reuss's bound, all at the volume that zero-point motion gives at 0 K. The first two multiply to the thermal pressure coefficient, by which the pressure rises at fixed volume: 2.61 MPa/K.", "The lowest third of the modes, at 162 cm⁻¹ on average and with 51% of their kinetic energy on Ti, have a Grüneisen parameter of 1.20, and add 2.5 × 10⁻⁶/K to the mean coefficient. For the middle third (291 cm⁻¹, 93% on Ti) those are 0.91 and 1.7, and for the highest (584 cm⁻¹, 94% on C) 0.81 and 1.0.", "If the cell were held, the thermal pressure would grow by 4.63 across c and −1.96 along c, in MPa/K. The compliances that turn that into strain, at the volume of 0 K, are S₁₁ + S₁₂ = 3.20, S₁₃ = −1.18 and S₃₃ = 4.16 per TPa.", "Zero-point motion changes the static crystal's volume by +0.44%, and warming to 300 K by a further +0.26%. That takes the bulk modulus from the static crystal's 171.8 GPa to 169.9. The heat capacity at 300 K is 19.4 J/(K·mol of atoms) at constant volume, and 19.5 at constant pressure."], "on_the_method": {"caveats": ["The phonons are on a dense mesh, with the crystal pulled and pushed a little. The axes are those of its cell in P6_3/mmc, with a = 3.09 and c = 17.95 Å. The values along them are very unsure: the length of our pulls alone can part two equivalent directions by 10 × 10⁻⁶/K, as it did when hcp Zr was treated as orthorhombic. It leaves out electrons, spins, defects, melting and other changes of phase, and any anharmonicity beyond the modes' shift with strain."]}}, "run_times": {"this_calculation": ["The learned potential PET-MAD, relaxation (12 atoms): 8 s on 4 vCPUs (AMD EPYC).", "The learned potential PET-MAD, relaxation, and quasi-harmonic phonons in supercells (12-atom unit cell): 4.5 min on 4 vCPUs (AMD EPYC).", "Together these used 19 vCPU-minutes."]}}